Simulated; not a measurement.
{"formula": "Ga2TeS4", "space_group": "I4/m", "property": "core-level binding energy in X-ray photoemission", "of": {"line": "Te 3d5/2"}, "method": {"name": "HSE06 without the valence electrons' spin–orbit coupling, with a core electron taken out of one atom in a supercell of 28 atoms, and the valence electrons relaxed (ΔSCF)", "program": "dft", "known_error": "In our tests without moments, this calculation in HSE06 put 15 measured lines of elements past Ti too low by 0.4 to 2.8 eV, so only differences between one element's crystals should be set against measurements."}, "notes": ["The hole leaves the supercell charged. The DFT code adds 0.33 eV for its periodic images, with the electrons' permittivity of 5.8 to 8.0 that it gives in r²SCAN.", "Counted from the valence band's top, an energy tells as much of that top as of the atom's charge, and a spectrum that is counted from the Fermi level would lie higher.", "The energies are the calculation's own, with no measured line to set their scale. In the supercell, the DFT code's search for a lower state of the electrons was off. Satellites, vibrations and surfaces are left out.", "The remaining notes are on the crystal's structure and ground state.", "The gap in r²SCAN+rVV10 is typically 20 to 30% too narrow, by our tests."], "values": {"binding_energy_from_the_valence_band_top_eV": 569.88, "counted_from": "the valence band's top"}, "structure": {"cell": {"a": 7.246, "c": 6.138}, "sites": [["Ga", "4d", 0, 0.5, 0.25], ["Te", "2a", 0, 0, 0], ["S", "8h", 0.1662, 0.333, 0]], "relaxed_in": "r²SCAN+rVV10", "starting_structure": "a calculated one from the Alexandria database"}, "ground_state": {"method": "r²SCAN+rVV10", "program": "dft", "energy_above_hull_meV_per_atom": 8, "magnetic_order": "none"}, "notes_on_the_results": {"notes": ["The same calculation in plain r²SCAN gives 572.79 eV. Part of that difference is the core's own, and alike in all of the element's crystals."]}, "run_times": {"this_property": ["HSE06 single point (7 atoms, 32 k-points): 7 s on 16 vCPUs (AMD EPYC).", "r²SCAN DFPT permittivity and Born charges with their ground state (7 atoms, 108 k-points, further k-points of its own for the field's response): 9 s on 16 vCPUs (AMD EPYC).", "pydefect, image-charge correction: 2 s on 4 vCPUs (AMD EPYC).", "HSE06 ΔSCF core-level binding energy from a ground state and a spin-polarised core-hole run (28 atoms, 2×2×2 k-mesh): 4.5 min on 16 vCPUs (Intel Xeon).", "r²SCAN+rVV10 single point (7 atoms, 32 k-points): 9 s on 4 vCPUs (Intel Xeon).", "r²SCAN single point (7 atoms, 32 k-points): 5 s on 4 vCPUs (Intel Xeon).", "r²SCAN ΔSCF core-level binding energy from a ground state and a spin-polarised core-hole run (28 atoms, 2×2×2 k-mesh): 24 s on 16 vCPUs (Intel Xeon).", "Together these used 84 vCPU-minutes."]}}